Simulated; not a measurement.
{"formula": "Ni3Pd2AuSe8", "space_group": "R3m", "property": "relaxed structure and formation energy", "method": {"name": "r²SCAN", "program": "dft", "known_error": "On magnetic metals in our tests, it missed measured formation enthalpies by 0.08 eV per atom and volumes by 2% on average. Its competing phases and elements may have used any of our builds. Put on one zero, their energies agreed within 0.13 meV per atom in nine of ten, but about one magnetic run in fifty ended in another state."}, "notes": ["A learned potential took the relaxation's first steps, and DFT finished it. No distortion of lower symmetry was looked for, except any that an order of spins or orbitals brings, so the crystal may be unstable against one.", "The values with spin–orbit coupling rest on a further run, with no atom moved and the spins started along c. All the others leave it out.", "The hull is built from a list of measured and predicted phases of these elements, in the same method. Most of those were relaxed by a learned potential and then loosely by DFT, which in a few left the potential's cell as it was.", "In our tests the cohesive energies of 22 transition metals missed by 0.4 eV per atom on average, and a compound carries its elements' errors in proportion.", "The states at the Fermi level are averaged over about 0.1 eV.", "A label such as Pd1 counts that element's sites, in the structure's order.", "Our list of phases has no other structure of this formula, so none was compared.", "Without a U, r²SCAN can turn an insulating sulfide or selenide with moments into a metal, as r²SCAN did GaV₄S₈ in our tests, though most such metals had no gap in HSE06 either."], "caution": "Some of these results are doubtful; see the notes after them.", "structure": {"cell": {"a": 7.225, "c": 18.318}, "sites": [["Ni", "9b", 0.1652, 0.8348, 0], ["Pd", "3a", 0, 0, 0.166], ["Pd", "3a", 0, 0, 0.7955], ["Au", "3a", 0, 0, 0.5345], ["Se", "3a", 0, 0, 0.3988], ["Se", "3a", 0, 0, 0.9311], ["Se", "9b", 0.1494, 0.8506, 0.2585], ["Se", "9b", 0.1813, 0.8187, 0.7421]], "relaxed_in": "r²SCAN", "before_relaxation": {"source": "a calculated one from the Alexandria database", "space_group": "R3m", "cell": {"a": 7.305, "c": 18.374}, "sites": [["Ni", "9b", 0.1654, 0.8346, 0], ["Pd", "3a", 0, 0, 0.1661], ["Pd", "3a", 0, 0, 0.7941], ["Au", "3a", 0, 0, 0.5364], ["Se", "3a", 0, 0, 0.3983], ["Se", "3a", 0, 0, 0.9312], ["Se", "9b", 0.148, 0.852, 0.2596], ["Se", "9b", 0.1822, 0.8178, 0.7414]]}}, "values": {"formation_energy_eV_per_atom": -0.294, "energy_above_hull_meV_per_atom": 34, "cohesive_energy_eV_per_atom": 3.57, "band_gap_eV": 0.0, "states_at_fermi_level_per_eV_per_atom": 0.43, "unenhanced_sommerfeld_coefficient_mJ_per_K2_per_mol_of_atoms": 1.02, "density_g_per_cm3": 7.32, "volume_Å3_per_atom": 19.72, "magnetic_order": "ferromagnetic", "kind_of_order_is_decided_in_this_method": false, "net_moment_μB_per_formula_unit": 1.29, "formation_energy_with_spin_orbit_eV_per_atom": -0.293, "band_gap_with_spin_orbit_eV": 0.0, "states_at_fermi_level_with_spin_orbit_per_eV_per_atom": 0.44, "dimensions_of_bonding": 3, "is_polar": true, "nearest_neighbours_Å": {"Ni–Se": 2.42, "Pd–Se": 2.47, "Au–Se": 2.49}, "neighbours": {"Ni": "6 Se at 2.42 Å [NiSe₆ octahedron, angles 82 to 97°]", "Pd1": "6 Se at 2.52 Å [PdSe₆ octahedron, angles 80 to 99°]", "Pd2": "4 Se (3 at 2.47 and 1 at 2.48 Å) [PdSe₄ tetrahedron, angles 105 to 113°]", "Au": "4 Se (1 at 2.49 and 3 at 2.53 Å) [AuSe₄ tetrahedron, angles 104 to 115°]", "Se1": "3 Ni at 2.42 Å and 1 Au at 2.49 Å", "Se2": "3 Ni at 2.42 Å and 1 Pd at 2.48 Å", "Se3": "2 Ni at 2.42 Å, 1 Pd at 2.52 Å and 1 Au at 2.53 Å", "Se4": "2 Ni at 2.42 Å and 2 Pd at 2.47 and 2.52 Å"}, "shortest_distances_of_other_pairs_Å": {"Ni–Ni": 3.58, "Ni–Pd": 3.68}, "lowest_mixture_of_other_formulas": [{"formula": "Ni3Se4", "space_group": "Fd-3m", "share_of_atoms": 0.5, "formation_energy_eV_per_atom": -0.368, "structure_is_from": "the Materials Project"}, {"formula": "PdSe2", "space_group": "Pbca", "share_of_atoms": 0.214, "formation_energy_eV_per_atom": -0.325, "structure_is_from": "the Materials Project"}, {"formula": "AuSe", "space_group": "C2/m", "share_of_atoms": 0.143, "formation_energy_eV_per_atom": -0.132, "structure_is_from": "the Materials Project"}, {"formula": "PdSe", "space_group": "P4_2/m", "share_of_atoms": 0.143, "formation_energy_eV_per_atom": -0.389, "structure_is_from": "the Materials Project"}], "energy_above_that_mixture_meV_per_atom": 34}, "notes_on_the_results": {"notes": ["Through its 6 Se, Ni shares edges with 4 Ni and 2 Pd, and corners with 3 Pd and 3 Au. Through its 6 Se, Pd1 shares edges with 6 Ni, and corners with 3 Pd (Pd–Se–Pd 116°) and 3 Au. Through its 4 Se, Pd2 shares corners with 9 Ni and 3 Pd (Pd–Se–Pd 116°). Through its 4 Se, Au shares corners with 9 Ni and 3 Pd.", "The formation energy is relative to ferromagnetic fcc Ni, fcc Pd (ferromagnetic in r²SCAN, unlike the real metal; the moments lower that metal by about 10 meV per Pd atom), fcc Au and trigonal Se.", "The magnetic order is undecided, since the lowest states are too close to rank with confidence. DFT often gives a metal weak moments that the real one lacks, so this one's may not be real."]}, "run_times": {"relaxation_and_ground_state": ["The learned potential PET-OMat, first guess at the structure, which DFT may not use (14 atoms): 5 s on 4 vCPUs (AMD EPYC).", "r²SCAN single point, 2 runs (14 atoms): 38 s (50 k-points, spin-polarised) and 62 s (196 k-points, light settings) on 4 vCPUs (Intel Xeon).", "r²SCAN single point, 10 runs (spin-polarised): from 14 s (14 atoms, 196 k-points, light settings) to 6.7 min (28 atoms, 108 k-points, light settings) on 16 vCPUs, summing to 19 min.", "r²SCAN relaxation, 3 runs (14 atoms, spin-polarised): from 46 s (5×5×5 k-mesh, 5 steps) to 2.9 min (7×7×7 k-mesh, 4 steps) on 16 vCPUs (Intel Xeon), summing to 6.2 min.", "r²SCAN single point, 5 runs (spin-polarised, light settings): from 1.9 min (28 atoms, 98 k-points) to 26 min (56 atoms, 64 k-points) on 16 vCPUs, summing to 48 min.", "r²SCAN single point with band energies (14 atoms, 7×7×7 k-mesh, bands at 101 k-points, spin-polarised): 77 s on 16 vCPUs (Intel Xeon).", "r²SCAN single point with density of states (14 atoms, 4×4×4 k-mesh, 8×8×8 k-mesh for the density of states, spin-polarised): 55 s on 16 vCPUs (Intel Xeon).", "r²SCAN+SOC single point with density of states (14 atoms, 4×4×4 k-mesh, 8×8×8 k-mesh for the density of states): 82 s on 16 vCPUs (Intel Xeon).", "Together these used 21 vCPU-hours."]}}